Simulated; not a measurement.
{"formula": "C7H7Cl2N", "space_group": "P2_1/c", "property": "band gap", "method": {"name": "HSE06, without phonons or spin–orbit coupling, but for the values that name the coupling", "program": "dft", "known_error": "In our tests on crystals of molecules or rare-gas atoms, HSE06's gap was 2 to 4.6 eV narrower than our G₀W₀'s and 3.8 narrower than one measured band gap, though 0.3 above one edge of absorption."}, "notes": ["HSE06's band edges were sought on its k-mesh, at points where the ground state's bands lie at or near their edges, and where its own levels pointed to a narrower gap. So a place that symmetry doesn't fix is usually taken from those bands, and is only rough.", "Coordinates of k are in the reciprocal axes of the conventional cell."], "values": {"band_gap_eV": 5.06, "gap_type": "indirect", "valence_top_at": "Γ", "conduction_bottom_at": "near k = (0.52, 0.11, −0.24)", "least_direct_gap_eV": 5.11, "least_direct_gap_at": "near k = (0.52, 0.11, −0.24)", "band_gap_with_spin_orbit_eV": 5.06}, "structure": {"cell": {"a": 8.92, "b": 11.989, "c": 7.368, "beta": 113.42}, "sites": [["C", "4e", 0.0498, 0.1231, 0.362], ["C", "4e", 0.0687, 0.6983, 0.6323], ["C", "4e", 0.0798, 0.6856, 0.1345], ["C", "4e", 0.1862, 0.1786, 0.3618], ["C", "4e", 0.1868, 0.2052, 0.8637], ["C", "4e", 0.2065, 0.6281, 0.6306], ["C", "4e", 0.3319, 0.1425, 0.8657], ["H", "4e", 0.0439, 0.0327, 0.3562], ["H", "4e", 0.1644, 0.5469, 0.5633], ["H", "4e", 0.1885, 0.6462, 0.1327], ["H", "4e", 0.2775, 0.6703, 0.5605], ["H", "4e", 0.2902, 0.1331, 0.3592], ["H", "4e", 0.2993, 0.06, 0.8004], ["H", "4e", 0.4003, 0.1888, 0.7969], ["N", "4e", 0.062, 0.1443, 0.8664], ["Cl", "4e", 0.3499, 0.6004, 0.8832], ["Cl", "4e", 0.4732, 0.1188, 0.1203]], "relaxed_in": "r²SCAN+rVV10", "starting_structure": "a measured one from the Crystallography Open Database"}, "ground_state": {"method": "r²SCAN+rVV10", "program": "dft", "energy_above_hull_meV_per_atom": 250, "band_gap_eV": 4.02, "magnetic_order": "none"}, "notes_on_the_results": {"notes": ["Spin–orbit coupling doesn't change the gap in r²SCAN on this structure, and so is taken not to change HSE06's."]}, "run_times": {"this_property": ["HSE06 single point with band energies (68 atoms, 8 k-points, bands at 6 k-points): 35 s on 32 vCPUs (Intel Xeon).", "r²SCAN single point, 2 runs (68 atoms): 12 s (20 k-points) and 19 s (60 k-points) on 16 vCPUs (Intel Xeon).", "r²SCAN single point with band energies, 3 runs (68 atoms, 20 k-points): from 8 s (bands at 17 k-points) to 35 s (bands at 63 k-points) on 16 vCPUs, summing to 54 s.", "r²SCAN+SOC single point with band energies (68 atoms, 20 k-points, with a search for the band edges over many further k-points): 50 s on 16 vCPUs (Intel Xeon).", "Together these used 55 vCPU-minutes.", "Of these, the runs added for a study of the band edges with spin–orbit coupling (methods run: r²SCAN, r²SCAN+SOC) used 36 vCPU-minutes.", "A calculation may also rest on runs that weren't added for it."]}}